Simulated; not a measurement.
{"formula": "La12Y3Sc", "space_group": "P4/mmm", "property": "relaxed structure and formation energy", "method": {"name": "r²SCAN", "program": "dft", "known_error": "On alloys and other crystals with few anions or none in our tests, it missed measured formation enthalpies by 0.05 eV per atom and volumes by 1.5% on average. Its competing phases and elements may have used any of our builds. Put on one zero, their energies agreed within 0.13 meV per atom in nine of ten, but about one magnetic run in fifty ended in another state."}, "notes": ["The hull is built from a list of measured and predicted phases of these elements, in the same method. Most of those were relaxed by a learned potential and then loosely by DFT, which in a few left the potential's cell as it was.", "In our tests the cohesive energies of 22 transition metals missed by 0.4 eV per atom on average, and a compound carries its elements' errors in proportion.", "The states at the Fermi level are averaged over about 0.1 eV.", "A label such as La1 counts that element's sites, in the structure's order.", "The formation energy is relative to double hcp La, hcp Y (ferromagnetic in r²SCAN, unlike the real metal; the moments lower that metal by about 40 meV per Y atom) and hcp Sc (ferromagnetic in r²SCAN, unlike the real metal; the moments lower that metal by about 40 meV per Sc atom).", "Our list of phases has no other structure of this formula, so none was compared.", "r²SCAN can give a metal moments that are too large, or that the real one lacks, and can choose the wrong order."], "caution": "Some of these results are doubtful; see the notes after them.", "structure": {"cell": {"a": 5.286, "c": 21.129}, "sites": [["La", "1a", 0, 0, 0], ["La", "1b", 0, 0, 0.5], ["La", "2g", 0, 0, 0.2519], ["La", "4i", 0, 0.5, 0.126], ["La", "4i", 0, 0.5, 0.3786], ["Y", "1c", 0.5, 0.5, 0], ["Y", "2h", 0.5, 0.5, 0.2513], ["Sc", "1d", 0.5, 0.5, 0.5]], "relaxed_in": "r²SCAN", "before_relaxation": {"source": "a calculated one from the Alexandria database", "space_group": "P4/mmm", "cell": {"a": 5.189, "c": 20.763}, "sites": [["La", "1a", 0, 0, 0], ["La", "1b", 0, 0, 0.5], ["La", "2g", 0, 0, 0.252], ["La", "4i", 0, 0.5, 0.1263], ["La", "4i", 0, 0.5, 0.3786], ["Y", "1c", 0.5, 0.5, 0], ["Y", "2h", 0.5, 0.5, 0.2524], ["Sc", "1d", 0.5, 0.5, 0.5]]}}, "values": {"formation_energy_eV_per_atom": 0.008, "energy_above_hull_meV_per_atom": 8, "cohesive_energy_eV_per_atom": 3.96, "band_gap_eV": 0.0, "states_at_fermi_level_per_eV_per_atom": 0.87, "unenhanced_sommerfeld_coefficient_mJ_per_K2_per_mol_of_atoms": 2.04, "density_g_per_cm3": 5.56, "volume_Å3_per_atom": 36.9, "magnetic_order": "antiferromagnetic", "kind_of_order_is_decided_in_this_method": true, "net_moment_μB_per_formula_unit": 0.0, "dimensions_of_bonding": 3, "is_polar": false, "nearest_neighbours_Å": {"La–La": 3.68, "La–Sc": 3.68, "La–Y": 3.74}, "neighbours": {"La1, La3 and La4": "4 Y at 3.74 to 3.75 Å and 8 La at 3.74 to 3.76 Å [cuboctahedron]", "La2": "8 La at 3.68 Å and 4 Sc at 3.74 Å [cuboctahedron]", "La5": "8 La (2 at 3.68, 4 at 3.74 and 2 at 3.76 Å), 2 Sc at 3.68 Å and 2 Y at 3.77 Å [cuboctahedron]", "Y1 and Y2": "12 La at 3.74 to 3.77 Å [cuboctahedron]", "Sc": "12 La (8 at 3.68 and 4 at 3.74 Å) [cuboctahedron]"}, "lowest_mixture_of_other_formulas": [{"formula": "La", "share_of_atoms": 0.75}, {"formula": "Y", "share_of_atoms": 0.188}, {"formula": "Sc", "share_of_atoms": 0.062}], "energy_above_that_mixture_meV_per_atom": 8}, "notes_on_the_results": {"notes": ["DFT reaches this structure both by itself and after a learned potential has taken the relaxation's first steps. No distortion of lower symmetry was looked for, except any that an order of spins or orbitals brings, so the crystal may be unstable against one.", "In its magnetic order, a distortion shifts atoms by up to 0.04 Å, which is averaged out in the structure that is given."]}, "run_times": {"relaxation_and_ground_state": ["The learned potential PET-MAD, first guess at the structure, which DFT may not use (16 atoms): 17 s on 4 vCPUs (AMD EPYC).", "r²SCAN single point, 2 runs (16 atoms, spin-polarised): 2.2 min (18 k-points) and 2.8 min (64 k-points, light settings) on 4 vCPUs (AMD EPYC).", "r²SCAN relaxation, 12 runs: from 14 s (16 atoms, 64 k-points, 2 steps) to 8.8 min (32 atoms, 49 k-points, spin-polarised, 5 steps) on 16 vCPUs (AMD EPYC), summing to 32 min.", "r²SCAN single point, 21 runs (16 atoms): from 24 s (64 k-points, light settings) to 1.9 min (64 k-points, spin-polarised, light settings) on 4 vCPUs (AMD EPYC), summing to 26 min.", "r²SCAN single point, 15 runs (spin-polarised, light settings): from 26 s (16 atoms, 98 k-points) to 7.2 min (32 atoms, 50 k-points) on 16 vCPUs (AMD EPYC), summing to 43 min.", "r²SCAN single point with band energies (32 atoms, 200 k-points, bands at 53 k-points, spin-polarised): 10 min on 16 vCPUs (AMD EPYC).", "Together these used 25 vCPU-hours."]}}